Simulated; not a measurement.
{"compound": "Al(C9H19N2)2Cl", "formula": "C18H38AlClN4", "g_per_mol": 373.0, "ligands_with_charges_guessed_from_their_bond_lengths": {"C9H19N2": "CCC(=NC(C)C)[N-]C(C)C, bound by 2 N", "Cl": "[Cl-], bound by 1 Cl"}, "crystal": "The start is a measured structure (at 120 K, Brazeau et al., 2007, doi:10.1039/b706044k; COD 7005846). As it's used here, it's in C2/c and is made of molecules, with 2 C18H38AlClN4 in a primitive cell.", "method": "Plane-wave PAW DFT in VASP 6.6.1, at 520 eV, without spin–orbit coupling. rev-vdW-DF2 relaxed the crystal, with its cell and in its starting symmetry unless a mode at Γ proved clearly unstable, and the free molecule. r²SCAN-D4, r²SCAN+rVV10 and, in all but the dearest crystals, PBE0-D4 are single points on those structures. The compound is taken to stay this crystal and to evaporate whole: melting, other crystal forms, the loss of a ligand and decomposition weren't calculated, so a value doesn't show that it can be sublimed. Each molecule is in a cube that keeps it over 9 Å from its images, with a dipole correction. The crystal's k-mesh is 2×2×1 for its energies, in a primitive cell of 8.0×10.1×15.0 Å, and repeats over at least 10.5 Å for its relaxation. PBE0's exact exchange is cut off at 7 Å in both phases. No larger or smaller molecule was tried in the vapour. Its vibrations weren't calculated, so it has no vapour pressure, and the crystal's stability is untested.", "known_errors": ["In a check against measurements, rev-vdW-DF2 met our marks for enthalpies and temperatures, but missed our mark for changes between like compounds. They're mostly halides, carbonyls, cyclopentadienyls and β-diketonates, with no amide or alkoxide. Some vibrations, single points and gases' shapes were redone after its first scores.", "On 69 measured crystals the enthalpy's mean error was 13% in rev-vdW-DF2, 13% in r²SCAN-D4, 19% in r²SCAN+rVV10 and 11% in PBE0-D4, with biases of +8%, +3%, +17% and +3%. Part of that is the measurements', as two of one compound differ by 13% on average, in the 39 that have several. In rev-vdW-DF2 the change between 92 like pairs was off by 14 kJ/mol (81% of its mean size), with the right sign in 40 of the 53 changes of 10 kJ/mol or more.", "On 29, the kelvins at which a measured pressure is reached were off by 8%, 12%, 8% and 12%, in that order of methods, and the pressures by a mean 1.0, 1.6, 1.0 and 1.7 powers of ten. For the 16 metal-organics, hypothetical packings included, log10 of the calculated pressure over the measured one averaged +1.2, +1.9, +0.1 and +2.4, and 9 M(acac)3's entropies of sublimation were 12 to 20% too high, which r²SCAN+rVV10's high enthalpies offset.", "Hypothetical packings were off by 24% in 25 enthalpies and 15% in 6 temperatures, in rev-vdW-DF2. The worst temperature, ZrBr4's, was off by -44%.", "A second DFT program, our DFT code, repeated 44 early crystals' static energies on the same structures. It differed by a mean 1.5% in r²SCAN+rVV10, but was always lower in rev-vdW-DF2: by 4 to 7% for compounds with carbon, and by up to 18% for halides.", "In small crystals, 680 eV (six tested) or finer grids (five) moved the static energies by 0.6% at most. Another 3 Å on the least vacuum and the mesh's least repeat (eleven) moved them by up to 0.3%, or 2% in SbI3. A larger cell for the vibrations moved six crystals' entropies by up to 1.6%, and their lowest optical modes by up to 7%, but in 39 whose first cell had forces of over 0.04 eV/Å it moved the entropy by up to 6%, and in 17 of those a low mode by 10 to 58%. ", "For a random 30 early molecules of over 35 atoms, a longer search of the gas's shapes, from another seed, gained at most 0.6 kJ/mol (0.3% of the static energy). "], "spin": {"net_unpaired_electrons": "0", "about": "No other spin of the crystal's own molecule was calculated."}, "sublimation": [{"change": "Al(C9H19N2)2Cl, crystal → Al(C9H19N2)2Cl, gas", "static_energy_kJ_per_mol": {"rev-vdW-DF2": 135.5, "r²SCAN-D4": 119.0, "r²SCAN+rVV10": 139.5, "PBE0-D4": 111.7, "range": "27.8 kJ/mol, 22% of their mean size"}, "enthalpy_at_298_K_kJ_per_mol_guessed_as_2RT_less": {"rev-vdW-DF2": 130.5, "r²SCAN-D4": 114.0, "r²SCAN+rVV10": 134.6, "PBE0-D4": 106.8, "range": "27.8 kJ/mol, 23% of their mean size"}}], "parts_of_the_first_static_energy_kJ_per_mol": {"parting_the_rigid_molecules_in_rev-vdW-DF2": 140.4, "their_relaxing_in_the_gas_in_rev-vdW-DF2": -4.9, "the_D4_term_of_r²SCAN-D4": 80.1, "the_D4_term_of_PBE0-D4": 126.8}, "in_rev-vdW-DF2": {"mean_bonds_Å": {"measured": {"Al–Cl": 2.193, "Al–N": 1.953}, "relaxed_crystal": {"Al–Cl": 2.219, "Al–N": 1.966}, "gas": {"Al–Cl": 2.194, "Al–N": 1.975}}, "crystal": {"density_g_per_cm3": 1.149, "short_contacts_between_molecules_Å": {"C···H": 2.75, "Cl···H": 2.82, "H···H": 2.24, "Al···C": 4.34}, "space_group": "C2/c", "hall_symbol": "-C 2yc", "cell_Å_and_degrees": [18.642, 7.983, 14.96, 90.0, 104.352, 90.0], "fractional_sites": "Cl 0.0000 0.2661 0.2500; Al 0.0000 0.5440 0.2500; N 0.8933 0.5690 0.1847; N 0.9869 0.6784 0.1394; C 0.8384 0.9172 0.0687; C 0.8043 0.3466 0.1156; C 0.8098 0.4591 0.2732; C 0.5551 0.1990 0.0180; C 0.5850 0.3903 0.1577; C 0.8602 0.7435 0.0397; C 0.8191 0.5028 0.1771; C 0.5244 0.2930 0.0896; C 0.9129 0.6605 0.1201; H 0.8056 0.9870 0.0091; H 0.8878 0.9920 0.1002; H 0.8055 0.9063 0.1203; H 0.8109 0.3727 0.0458; H 0.7476 0.2995 0.1093; H 0.8440 0.2480 0.1463; H 0.8146 0.5704 0.3176; H 0.8526 0.3678 0.3065; H 0.7550 0.4024 0.2675; H 0.5943 0.1012 0.0518; H 0.5107 0.1378 0.9659; H 0.5842 0.2852 0.9815; H 0.6266 0.3038 0.1981; H 0.5616 0.4638 0.2060; H 0.6130 0.4780 0.1203; H 0.8107 0.6647 0.0155; H 0.8866 0.7547 0.9817; H 0.7774 0.6001 0.1472; H 0.9840 0.8863 0.0524"}, "gas": {"Al(C9H19N2)2Cl": {"search": "The learned potential OrbMol-v2 relaxed 40 shaken starts, with any groups turned, and no other isomer tried. DFT relaxed the shape that it has in the crystal's start, and the potential's lowest. They ended within 0.3 kJ/mol.", "ligand_atoms_at_bonding_distance": "Al has 1 Cl and 4 N", "dipole_D": 5.0, "structure_Å": "Cl 0.110 -1.957 -1.945; Al 0.023 -0.402 -0.400; N 1.538 0.705 -1.100; N 1.403 -0.104 0.941; N -1.511 -1.182 0.626; N -1.445 0.860 -0.189; C 3.234 2.717 0.891; C -3.428 0.719 2.524; C 3.105 0.009 -2.881; C 1.166 1.545 -3.360; C 2.329 -1.626 2.634; C 0.458 -0.009 3.202; C -2.933 -3.052 -0.144; C -1.061 -3.413 1.503; C -2.378 2.490 -1.775; C -0.636 3.171 -0.059; C 3.459 1.269 0.424; C -3.543 0.233 1.069; C 2.211 1.128 -2.325; C 1.713 -0.250 2.358; C -2.137 -2.441 1.019; C -1.826 2.257 -0.364; C 2.149 0.608 0.079; C -2.181 -0.040 0.485; H 4.192 3.199 1.138; H 2.593 2.751 1.785; H 2.742 3.310 0.106; H -4.423 0.913 2.949; H -2.841 1.648 2.587; H -2.926 -0.034 3.149; H 3.857 -0.308 -2.142; H 3.634 0.349 -3.786; H 2.491 -0.868 -3.133; H 0.582 2.408 -3.009; H 0.476 0.709 -3.556; H 1.653 1.823 -4.307; H 1.635 -2.423 2.329; H 3.261 -1.756 2.061; H 2.558 -1.751 3.704; H -0.326 -0.735 2.938; H 0.056 1.001 3.019; H 0.685 -0.106 4.275; H -3.707 -2.358 -0.507; H -3.429 -3.984 0.173; H -2.257 -3.273 -0.983; H -0.547 -3.026 2.394; H -0.315 -3.574 0.708; H -1.508 -4.385 1.760; H -3.267 1.865 -1.953; H -1.624 2.222 -2.529; H -2.659 3.546 -1.921; H -0.282 3.016 0.972; H -0.917 4.229 -0.178; H 0.201 2.949 -0.738; H 4.112 1.263 -0.461; H 3.976 0.691 1.205; H -4.145 -0.687 1.033; H -4.070 0.981 0.457; H 2.846 2.011 -2.110; H 2.454 0.518 2.647; H -2.832 -2.258 1.864; H -2.625 2.507 0.359"}}}, "run_times": ["r²SCAN single point on a molecule, to choose its spin, in VASP (62 atoms): 75 s on 16 vCPUs (Intel Xeon).", "rev-vdW-DF2 relaxation of a crystal and its cell in VASP (124 atoms): 936 s on 16 vCPUs (AMD EPYC).", "single points on a crystal, up to r²SCAN+rVV10, in VASP (124 atoms): 630 s on 16 vCPUs (AMD EPYC).", "single points on a crystal, up to PBE0, in VASP (124 atoms): 5,300 s on 16 vCPUs (Intel Xeon).", "rev-vdW-DF2 single point on a molecule in its crystal's shape, in VASP (62 atoms): 218 s on 16 vCPUs (AMD EPYC).", "a search of a molecule's shapes, with the learned potential OrbMol-v2 (62 atoms): 195 s on 8 vCPUs (Intel Xeon).", "rev-vdW-DF2 relaxation of a molecule in VASP, 2 runs (62 atoms): 740 to 1,156 s each on 16 vCPUs (AMD EPYC).", "single points on a molecule, up to r²SCAN+rVV10, in VASP (62 atoms): 757 s on 16 vCPUs (AMD EPYC).", "single points on a molecule, up to PBE0, in VASP (62 atoms): 293 s on 16 vCPUs (AMD EPYC)."]}